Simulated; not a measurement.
{"material": "amorphous Si₆₈Zn₃₂ oxide", "nominal_atomic_percent": {"O": 62.69, "Si": 25.37, "Zn": 11.94}, "how_its_cells_were_made": "The learned potential PET-MAD-S 1.6 cooled 6 melts of about 100 atoms (starting temperature 3800 to 4400 K) at 84 to 96 K/ps, with its pressure corrected to DFT's, to 45% of their starting temperature, and then to 300 K in a few ps. VASP, in r²SCAN+rVV10 without spin, then relaxed each glass's atoms and volume at 0 K. Springs kept the hot anions from pairing. So fast a quench leaves more disorder than a real glass has, and the composition may really crystallise or unmix.", "cells": 6, "density": {"method": "The volume that VASP's r²SCAN+rVV10 gave after the learned potential's quench.", "known_error": "It was 4% from the measured density (root mean square) in 45 oxide glasses and dense films.", "g_per_cm3": 2.96}, "thermal_conductivity": {"method": "Calculated by the harmonic theory of Allen and Feldman, in r²SCAN+rVV10 without spin, by our plane-wave PAW DFT code. That relaxed each cell's atoms again at its volume, to 0.003 eV/Å, and found its force constants by perturbation theory, at 500 eV and Γ. They were interpolated to 4×4×4 wavevectors, with the long-ranged forces of the Born charges. A mode's diffusivity sums its couplings to the others by the heat flux, and we gave that sum's delta function a Gaussian's standard deviation of 1.3 to 1.4 meV, which is four spacings of the lower half of the modes. The modes have Bose–Einstein statistics, and the structure is frozen at every temperature. Anharmonicity, the long free paths of sound waves, any electrons' heat and a film's interfaces are left out.", "known_error": "It usually reads low, and it failed its check on films. For about 55 bulk oxide glasses at room temperature, it gave a median 0.8 of the measured value, and 0.65 to 1.1 for eight in ten. About a quarter of those were measured as diffusivities, which we multiplied by our own heat capacities. For 19 oxide and nitride films the median was 0.8 too, but that range was 0.5 to 1.6, and it predicted the changes between one laboratory's films no better than assuming none. In–Zn and In–Ga–Zn oxides read 0.45 to 0.75, and no oxide of Hf or Zr could be checked. Other temperatures are nearly unchecked, and the cold values can be much lower still, as Si₃N₄'s was at 100 K.", "numerical_tests": "In tests on three to fourteen oxide cells each, other k-points, a higher cutoff or HSE06 moved the value at 300 K by under 2%. Twice the atoms moved Al₂O₃'s by 2%, and SiO₂'s by −1 ± 8%. VASP's force constants, with our own sum, agreed within 3% in two cells.", "at_300_k_w_per_m_k": 0.708, "its_standard_error_over_the_cells": 0.02, "by_cell_at_300_k_w_per_m_k": {"1": 0.677, "2": 0.651, "3": 0.744, "4": 0.759, "5": 0.66, "6": 0.757}, "thermal_diffusivity_at_300_k_mm2_per_s": 0.374, "by_temperature_w_per_m_k": {"100 K": 0.382, "150 K": 0.509, "200 K": 0.597, "250 K": 0.66, "300 K": 0.708, "400 K": 0.775, "500 K": 0.817, "600 K": 0.845}}, "minimum_thermal_conductivity": {"method": "Cahill and Pohl's formula, for comparison, with the speeds of sound from Voigt's averages of VASP's r²SCAN+rVV10 elastic constants. For those a learned potential proposed how the ions follow a strain.", "known_error": "For about 75 oxides and nitrides, the value at 300 K was a median 1.0 times the measured one, and 0.7 to 1.6 for eight in ten. Such cells' Young's moduli average about a fifth under the measured ones, so the speeds are probably a tenth low.", "longitudinal_and_transverse_speeds_km_per_s": [4.9, 2.93], "at_300_k_w_per_m_k": 0.93, "at_high_temperature_w_per_m_k": 1.0}, "thermodynamics": {"method": "Our harmonic sums over the same r²SCAN+rVV10 modes of our DFT code, at constant volume.", "known_error": "They weren't checked against measurements. They leave out anharmonicity, expansion, the glass transition and the configurational entropy.", "heat_capacity_j_per_g_k": {"100 K": 0.26, "150 K": 0.385, "200 K": 0.487, "250 K": 0.57, "300 K": 0.639, "400 K": 0.742, "500 K": 0.811, "600 K": 0.857}, "vibrational_entropy_at_300_k_j_per_k_and_mole_of_atoms": 16.7, "zero_point_energy_mev_per_atom": 93.3}, "vibrations": {"method": "Our sums over the same harmonic r²SCAN+rVV10 modes and Allen–Feldman diffusivities of our DFT code, with the cells pooled. A participation ratio is 1 where all atoms share a mode's energy equally.", "known_error": "They weren't checked against measurements. In four cells of various glasses, VASP's wavenumbers agreed within about 5 cm⁻¹ (root mean square). So small a cell describes the lowest band poorly, and overstates a localised mode's participation ratio.", "columns": ["per cent of the modes", "their mean diffusivity in mm²/s", "per cent of the conductivity at 300 K", "their mean participation ratio at Γ", "per cent of the infrared intensity at Γ, by the Born charges of every cell"], "by_wavenumber_per_cm": {"0 to 100": [9.0, 0.609, 22.5, 0.26, 0.4], "100 to 200": [14.6, 0.506, 29.6, 0.37, 1.6], "200 to 300": [12.0, 0.389, 17.4, 0.44, 2.0], "300 to 400": [12.0, 0.317, 12.6, 0.44, 4.1], "400 to 500": [11.4, 0.245, 8.1, 0.39, 9.4], "500 to 600": [7.5, 0.186, 3.4, 0.25, 6.0], "600 to 700": [4.8, 0.208, 1.9, 0.27, 3.5], "700 to 800": [5.2, 0.213, 1.7, 0.25, 4.8], "800 to 900": [4.6, 0.102, 0.6, 0.15, 8.0], "900 to 1000": [5.1, 0.098, 0.5, 0.11, 16.3], "1000 to 1100": [7.6, 0.167, 0.9, 0.16, 27.8], "1100 to 1200": [5.3, 0.26, 0.7, 0.14, 13.9], "1200 to 1300": [1.0, 0.173, 0.1, 0.05, 2.3]}}, "dielectric_response": {"method": "Perturbation theory in r²SCAN+rVV10 by our DFT code, on a shifted 2×2×2 mesh, with the ions' part from the harmonic modes at Γ. One soft mode can dominate that part in a cell, so these are medians over every cell.", "known_error": "These weren't themselves checked against measurements. In 356 oxide cells both constants were a median 2% above those of a method in VASP, whose static constant erred by about 25% against measured oxides. That one was 1.6 to 1.8 times too high for five of nine films with much La or Zr, and only 0.4 to 0.6 of the four highest measured constants, those of Nb₂O₅, SrTa₂O₆, LaLuO₃ and a bismuth borate.", "electronic_dielectric_constant": 2.49, "static_dielectric_constant": 5.55, "mean_born_charges_e": {"O": -1.67, "Si": 3.18, "Zn": 1.99}}, "run_times": ["r²SCAN+rVV10 relaxation, perturbation theory with a field and Allen–Feldman sums in our DFT code, 6 runs (99 to 102 atoms): 431 to 526 s each on 16 vCPUs (AMD EPYC)."]}